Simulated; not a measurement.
{"formula": "Ca3MoO6", "space_group": "R-3", "property": "vacancy", "of": {"defect": "Mo vacancy", "site": ["Mo", "3a", 0, 0, 0], "charge": 0}, "method": {"name": "r²SCAN supercell, relaxed in a fixed cell", "program": "dft", "known_error": "In 25 pure metals the vacancy's energy was 0.3 eV from the measured one on average and up to 1.1 eV off, and five vacancies other than O's in compounds with a gap were 0.2 to 1.1 eV too low; no alloy or metallic compound was checked, and of magnetic compounds only two oxides, whose O vacancies were 0.3 and 0.9 eV too high."}, "notes": ["Those differ slightly, which adds to the error of any difference between the runs, and can by itself fail a check.", "It is in a supercell of 80 atoms that repeats every 10.9 Å.", "In the compound the chemical potential of Mo is at most its element's, and wherever it is lower, the vacancy costs less by as much.", "Only the neutral defect was calculated, though in a crystal with a gap a charged one may cost less.", "An element's sites are numbered in the order in which the structure lists them.", "The remaining notes are on the crystal's structure and ground state.", "The gap in r²SCAN is typically 20 to 30% too narrow, by our tests."], "structure": {"cell": {"a": 9.346, "c": 10.939}, "sites": [["Ca", "18f", 0.0422, 0.2699, 0.2047], ["Mo", "3a", 0, 0, 0], ["Mo", "3b", 0, 0, 0.5], ["O", "18f", 0.0264, 0.1776, 0.8962], ["O", "18f", 0.027, 0.1851, 0.4037]], "relaxed_in": "r²SCAN", "starting_structure": "a calculated one from the Alexandria database"}, "values": {"formation_energy_with_its_atom_put_in_its_element_eV": 15.15, "the_same_with_no_atom_moved_eV": 18.29, "element_as": "bcc Mo (space group Im-3m)", "change_of_net_moment_muB": null}, "ground_state": {"method": "r²SCAN", "program": "dft", "energy_above_hull_meV_per_atom": 0, "magnetic_order": "none"}, "notes_on_the_results": {"notes": ["Of the sites that DFT relaxed, the cheapest is Mo1.", "Relaxing moves the nearest atoms: 6 O by between 0.52 Å inwards and 0.27 Å outwards. That counts only the distance from the site, and the whole move is up to 1.32 Å. The distances that shorten by 0.4 Å or more, to under 3.6 Å, are 1 Ca–O from 3.47 to 2.27 Å, 1 Ca–Ca from 3.94 to 3.32 Å, 2 O–O from 2.75 to 1.37 Å, 1 Ca–O from 3.47 to 2.48 Å, 1 Ca–O from 3.47 to 2.72 Å, 1 Ca–O from 3.47 to 2.95 Å and 10 more, which may include new bonds. One further Ca atom moves by 1.1 Å.", "It has a moment of 2.00 μB. A state with opposed spins on its separate groups of O may lie as low, so its moment is unsure. The crystal's gap in r²SCAN is 2.99 eV, and the vacancy leaves 6.0 electrons in it, about 0.5 eV above the valence band (from 0.3 to 0.7 eV in this cell), and 2.0 empty states in it, about 1.7 eV above the valence band. Further filled levels lie up to about 0.3 eV above the valence band.", "A learned potential (PET-OMat) gave DFT its first guess. It also pushed the atoms around this vacancy to look for other minima, and the lowest that it reached in that way led DFT to a higher form. Five further starting structures for DFT, on one of the sites, had a new bond or two between the vacancy's anions. Those gave no clearly lower form. The lowest form with a new pair of O that had no moment was also relaxed with spin started on those atoms. As that spin died, it was relaxed again with its net moment held at first. That gave the lowest form. Such a starting structure might lower another site too. Such a search can miss a still lower form. Also relaxed: Mo1 from a pushed guess, 0.33 eV higher (its largest move is O's 1.34 Å, its shortest new contact is O–O at 1.35 Å and its highest filled level lies about 0.7 eV above the valence band); Mo1 from a starting structure with bonded anions, 0.44 eV higher (its largest move is O's 1.43 Å, its shortest new contact is O–O at 1.35 Å and its highest filled level lies about 0.9 eV above the valence band); Mo1 from a starting structure with bonded anions, 1.03 eV higher (its largest move is O's 1.33 Å, its shortest new contact is O–O at 1.42 Å and its highest filled level lies about 1.4 eV above the valence band); Mo1 from the undistorted crystal, 2.66 eV higher. Part of that comparison is only on the relaxation's coarser k-points. A further site was relaxed only with that potential, which can't rule out Mo2."]}, "run_times": {"this_property": ["The learned potential PET-OMat, relaxations of a supercell with a vacancy (79 atoms, 2 defect positions): 67 s on 16 vCPUs (AMD EPYC).", "r²SCAN relaxation in a fixed cell, 15 runs (79 atoms, 4 k-points): from 29 s (8 steps) to 3.7 min (spin-polarised, 14 steps) on 16 vCPUs, summing to 17 min.", "r²SCAN relaxation in a fixed cell (80 atoms, 4 k-points, 6 steps): 3.7 min on 4 vCPUs (Intel Xeon).", "r²SCAN single point, 19 runs (79 atoms): from 18 s (4 k-points, spin-polarised) to 4.0 min (3×3×3 k-mesh, spin-polarised) on 16 vCPUs, summing to 15 min.", "r²SCAN single point, 7 runs: from 8 s (20 atoms, 16 k-points) to 4.8 min (79 atoms, 4 k-points, spin-polarised) on 4 vCPUs, summing to 12 min.", "r²SCAN single point, 2 runs (79 atoms, 4 k-points, spin-polarised): 1.8 to 2.1 min each on 16 vCPUs (AMD EPYC).", "r²SCAN single point, 2 runs (79 atoms, 4 k-points, spin-polarised): 9.5 to 13 min each on 4 vCPUs (Intel Xeon).", "Together these used 12 vCPU-hours.", "Its runs, timed or not, include those on the perfect crystal, but not any shared ones behind its element's energy."]}}